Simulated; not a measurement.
{"title": "Co-reactant's ligand exchange, on TiN(111), with a full layer of NH in the places of the next N: first TiCp(NMe₂)₃ binds at N–H and loses NMe₂ as HNMe₂; and in this step NH₃ replaces the grafted group's NMe₂ with NH₂, releasing HNMe₂", "sort": "co-reactant's ligand exchange", "process": "Steps of this sort occur in a co-reactant's half-cycle of atomic layer deposition. These molecules and this surface are one of many combinations that were calculated for comparison, and need not be a working process.", "equation": "N–Ti(C₅H₅)(NMe₂)₂* + NH₃ → N–Ti(C₅H₅)(NH₂)(NMe₂)* + HNMe₂", "notation": "A star marks what is bound to the surface. The atoms before a grafted atom count the surface's hydrogens that its ligands have taken, and it may be bonded to more. Cp is cyclopentadienyl and NMe₂ is dimethylamido.", "surface": "TiN(111), with a full layer of NH in the places of the next N, carrying the product of N–H* + TiCp(NMe₂)₃ → N–Ti(C₅H₅)(NMe₂)₂* + HNMe₂. Its Ti atom is bonded to one N of the face's own", "molecules": ["TiCp(NMe₂)₃, (cyclopentadienyl)tris(dimethylamido)titanium", "NH₃, ammonia", "HNMe₂, dimethylamine"], "series": [{"series": "on several surfaces: first TiCp(NMe₂)₃ binds at X–H and loses NMe₂ as HNMe₂; and in this step NH₃ replaces the grafted group's NMe₂ with NH₂, releasing HNMe₂", "what_changes": "the surface", "here": "TiN(111), with a full layer of NH in the places of the next N"}, {"series": "on TiN(111), with a full layer of NH in the places of the next N: first a precursor of Ti binds at N–H and loses NMe₂ as HNMe₂; and in this step NH₃ replaces the grafted group's NMe₂ with NH₂, releasing HNMe₂", "what_changes": "the rest of the precursor", "here": "TiCp(NMe₂)₃"}], "method": {"slab": "The slab was cut from the bulk crystal, with 7 atomic layers, of which 4 are Ti. The lowest 3 are held at the bulk's places. A held layer of O covers its back. The cell has r²SCAN+rVV10's own lattice constants. The full, ordered layer is an idealised ending. For this record DFT relaxed all but the 48 held atoms of the slab's 148 (Ti₄₉C₉H₂₈N₅₀O₁₂), in a periodic cell of 10.35 by 10.35 Å at 120° (0.93 nm²) that is 27.5 Å high.", "dft": "Plane-wave PAW DFT in our DFT code, with a cutoff of 540 eV (around which the plane waves fade out), a 3×3 mesh of k-points shifted from Γ by 0.5 and 0.5 of a step, Gaussian smearing of 0.2 eV and a dipole correction. Each gas is one molecule in a box, at the same cutoff. Structures were converged on r²SCAN+rVV10's own forces, to 0.03 eV/Å unless a doubt says otherwise, by our optimiser, in which a learned potential only chooses the next point. Each energy is then a single point with a search for lower electronic states, magnetic ones included. The values in rev-vdW-DF2 and RPBE are such single points on r²SCAN+rVV10's structures, and not those methods' own minima or saddles. RPBE has no dispersion term, so can put a state that dispersion binds, as it does a large adsorbed molecule, far too high.", "search": "Paths were searched with the potential PET-MAD (PET-MAD-S 1.6, learned from r²SCAN without spin), with D3(BJ) added. From 6 choices of reacting atoms it relaxed 224 poses with the bonds half made, tried to climb from 33 of them to saddles, and drove the bonds from 20 other starts, and found 36 paths, repeats included. The choices were of these sorts: at the grafted Ti, with the molecule's hydrogen going straight to the NMe₂; at the grafted Ti, with the molecule's proton passed on by an NH bonded to three Ti. A second learned potential made 148 further searches for saddles and relaxed 200 poses of the adsorbed gas. 6 of the lowest paths were then tried in DFT. The record gives one that runs downhill from the gas if there is one, and otherwise the lowest, preferring those without side reactions. Each saddle has a negative curvature in DFT, and was followed down on both sides. A lower path, or another reaction altogether, may exist. Any barrier between the gas and the path's start wasn't searched for in DFT.", "zero_point_terms": "They are harmonic, from the vibrations of 14 atoms at and around the reacting bonds, with all the others held. Each is for r²SCAN+rVV10's own states, and needn't suit a method whose value is between others.", "warnings": "The optimiser's points go through the program's interface for dynamics, which can warn of a trajectory's energy whenever the search jumps to an unrelated structure. A real change of electronic state at a given structure shows against its single point, and is then listed as a doubt."}, "known_errors": ["This sort of step missed our check against measurements. Against 4 measured apparent activation energies, of silanes with silica's OH and of water with Al–CH₃, with zero-point terms added, r²SCAN+rVV10 was off by 0.27 eV on average (31% of their mean size), and too low in 2. On the same structures the error was 0.26 eV (30%) in HSE06-D3(BJ), 0.28 eV (33%) in rev-vdW-DF2, 0.48 eV (56%) in RPBE. Of 5 differences over 0.3 eV between those cases, r²SCAN+rVV10 had the right sign in 3, and was off by 0.45 eV (55%) on average. One reference was measured in supercritical CO₂, and one is our slope through two measured rates. No barrier of a metal precursor, or on a nitride, was checked. As a rough test of energies, one molecule's ligand exchanges in r²SCAN+rVV10 released this share of a whole cycle's measured heat, which includes the film's condensation: 72% for Al₂O₃.", "In 97 random steps of this kind, searched with one potential, a second search with twice the tries found a path more than 0.1 eV lower, or one with no barrier, in 16, where barriers averaged 0.9 eV. Three slower ones hadn't ended, and neither search can find a mechanism that wasn't among its routes.", "On our structures, mostly of non-metals, VASP's single points repeated 133 of r²SCAN+rVV10's barriers to 0.008 eV on average (1% of their mean size), and 159 reaction energies to 0.012 eV (1%). A finer k-mesh moved such values by under 0.01 eV on average (under 1%), and by 0.17 eV at most.", "Energies are electronic ones, extrapolated to no smearing, with no zero-point, thermal or entropy terms and no spin–orbit coupling. They hold for this slab and coverage, and the slab's size wasn't varied for this case."], "doubts": ["Some of these results are doubtful; see the notes after them."], "reacting_bonds": {"site_and_mechanism": "at the grafted Ti, with the molecule's hydrogen going straight to the NMe₂", "bonds_to_form": ["H150–N141", "Ti120–N149"], "bonds_to_break": ["N149–H150"], "bonds_free_to_break_or_stay": ["Ti120–N141"]}, "outcome": "One saddle was found on the path.", "values": [{"quantity": "barrier", "definition": "The energy of the saddle less that of the adsorbed complex. The path itself starts 0.30 eV above the latter, and no barrier between those two was calculated.", "eV": {"r²SCAN+rVV10": 1.14, "rev-vdW-DF2": 1.17, "RPBE": 1.43}, "agreement": "The slab's 2 methods with dispersion span 0.03 eV, or 3% of r²SCAN+rVV10's value.", "zero_point_term_to_add_eV": {"r²SCAN+rVV10": -0.1}}, {"quantity": "saddle's energy from the gas", "definition": "The energy of the saddle less that of the reactants apart. It's negative where the saddle lies below the gas's level.", "eV": {"r²SCAN+rVV10": 0.7, "rev-vdW-DF2": 0.72, "RPBE": 1.12}, "agreement": "The slab's 2 methods with dispersion agree on the sign, and span 0.02 eV, or 3% of r²SCAN+rVV10's value. RPBE, without dispersion, has the same sign as r²SCAN+rVV10.", "zero_point_term_to_add_eV": {"r²SCAN+rVV10": -0.05}}, {"quantity": "reverse barrier", "definition": "The energy of the saddle less that of the path's end.", "eV": {"r²SCAN+rVV10": 1.01, "rev-vdW-DF2": 1.02, "RPBE": 1.5}, "agreement": "The slab's 2 methods with dispersion span 0.01 eV, or 1% of r²SCAN+rVV10's value.", "zero_point_term_to_add_eV": {"r²SCAN+rVV10": -0.09}}, {"quantity": "adsorption energy", "definition": "The energy of the adsorbed complex less that of the reactants apart. It's negative where the gas binds, before it reacts. Only places near the reacting sites were searched.", "eV": {"r²SCAN+rVV10": -0.44, "rev-vdW-DF2": -0.45, "RPBE": -0.31}, "agreement": "The slab's 2 methods with dispersion agree on the sign, and span 0.01 eV, or 2% of r²SCAN+rVV10's value. RPBE, without dispersion, has the same sign as r²SCAN+rVV10.", "zero_point_term_to_add_eV": {"r²SCAN+rVV10": 0.05}}, {"quantity": "reaction energy", "definition": "The energy of the products apart less that of the reactants apart. It's negative where the step releases energy. The surface after was relaxed from this path's end, and may not be in its lowest form.", "eV": {"r²SCAN+rVV10": 0.13, "rev-vdW-DF2": 0.07, "RPBE": -0.74}, "agreement": "The slab's 2 methods with dispersion agree on the sign, and span 0.06 eV, or 46% of r²SCAN+rVV10's value. RPBE, without dispersion, has the opposite sign to r²SCAN+rVV10.", "zero_point_term_to_add_eV": {"r²SCAN+rVV10": 0.01}}, {"quantity": "reaction energy to the lowest product found", "definition": "The same equation's energy, to the lowest product of a separate search over sites and conformers, which a learned potential proposed and DFT relaxed. No path to that product was calculated. This case's series take this value. Its route or site, before it relaxed: at the grafted Ti, with the molecule's proton passed on by an NH bonded to three Ti. In it N95 is bonded to H150, Ti81, Ti78 and Ti82; Ti120 is bonded to N149, N97, N141, C122, C121, C123, C125 and C124; N149 is bonded to H151, H152 and Ti120; H150 is bonded to N95.", "eV": {"r²SCAN+rVV10": -0.47, "rev-vdW-DF2": -0.49, "RPBE": -0.97}, "agreement": "The slab's 2 methods with dispersion agree on the sign, and span 0.02 eV, or 4% of r²SCAN+rVV10's value. RPBE, without dispersion, has the same sign as r²SCAN+rVV10."}, {"quantity": "reaction energy before anything leaves", "definition": "The energy of the path's end less that of the reactants apart.", "eV": {"r²SCAN+rVV10": -0.31, "rev-vdW-DF2": -0.29, "RPBE": -0.37}, "agreement": "The slab's 2 methods with dispersion agree on the sign, and span 0.02 eV, or 6% of r²SCAN+rVV10's value. RPBE, without dispersion, has the same sign as r²SCAN+rVV10.", "zero_point_term_to_add_eV": {"r²SCAN+rVV10": 0.05}}, {"quantity": "desorption energy of what leaves", "definition": "The energy of the products apart less that of the path's end. It includes the surface's relaxation afterwards, and no barrier to it was searched for.", "eV": {"r²SCAN+rVV10": 0.44, "rev-vdW-DF2": 0.37, "RPBE": -0.37}, "agreement": "The slab's 2 methods with dispersion agree on the sign, and span 0.07 eV, or 16% of r²SCAN+rVV10's value. RPBE, without dispersion, has the opposite sign to r²SCAN+rVV10.", "zero_point_term_to_add_eV": {"r²SCAN+rVV10": -0.04}}], "rate_constants": {"about": "log₁₀ of rates in s⁻¹ over one saddle at one site, by harmonic transition-state theory. Each takes its method's energies, and r²SCAN+rVV10's quantum vibrations of the atoms that the zero-point terms cover, with those under 50 cm⁻¹ raised to that. The spread is that of the methods with dispersion. It isn't the whole error, since tunnelling, other paths, anharmonic motion and the other atoms' entropy are left out. None is given where a barrier is too low for the theory, or from a molecule that the method binds by under 3kT. They haven't been checked against measurements, and aren't rates of growth or etching.", "tables": [{"of": "From the gas over the saddle. It's for a free site and an ideal gas at 1 Torr, and holds while adsorbed molecules mostly desorb again. None is given where they would mostly fill the site.", "rates": [{"celsius": 100, "log10_per_second": {"r²SCAN+rVV10": -6.3, "rev-vdW-DF2": -6.6, "RPBE": -12.0}, "spread_in_decades": 0.3}, {"celsius": 200, "log10_per_second": {"r²SCAN+rVV10": -4.4, "rev-vdW-DF2": -4.7, "RPBE": -9.0}, "spread_in_decades": 0.3}, {"celsius": 300, "log10_per_second": {"r²SCAN+rVV10": -3.2, "rev-vdW-DF2": -3.4, "RPBE": -6.9}, "spread_in_decades": 0.2}, {"celsius": 400, "log10_per_second": {"r²SCAN+rVV10": -2.3, "rev-vdW-DF2": -2.5, "RPBE": -5.5}, "spread_in_decades": 0.2}]}, {"of": "From the adsorbed complex over the saddle. The molecule can desorb instead, so this doesn't rank gases by how readily they react.", "rates": [{"celsius": 100, "log10_per_second": {"r²SCAN+rVV10": -2.6, "rev-vdW-DF2": -3.0, "RPBE": -6.5}, "spread_in_decades": 0.4}, {"celsius": 200, "log10_per_second": {"r²SCAN+rVV10": 0.3, "rev-vdW-DF2": 0.0, "RPBE": -2.8}, "spread_in_decades": 0.3}, {"celsius": 300, "log10_per_second": {"r²SCAN+rVV10": 2.2, "rev-vdW-DF2": 1.9, "RPBE": -0.4}, "spread_in_decades": 0.3}, {"celsius": 400, "log10_per_second": {"r²SCAN+rVV10": 3.5, "rev-vdW-DF2": 3.3, "RPBE": 1.4}, "spread_in_decades": 0.2}]}, {"of": "Backwards from the path's end over the saddle. The molecule can desorb instead, so this doesn't rank gases by how readily they react.", "rates": [{"celsius": 100, "log10_per_second": {"r²SCAN+rVV10": -0.8, "rev-vdW-DF2": -1.0, "RPBE": null}, "spread_in_decades": 0.2}, {"celsius": 200, "log10_per_second": {"r²SCAN+rVV10": 1.7, "rev-vdW-DF2": 1.6, "RPBE": null}, "spread_in_decades": 0.1}, {"celsius": 300, "log10_per_second": {"r²SCAN+rVV10": 3.4, "rev-vdW-DF2": 3.3, "RPBE": null}, "spread_in_decades": 0.1}, {"celsius": 400, "log10_per_second": {"r²SCAN+rVV10": 4.6, "rev-vdW-DF2": 4.5, "RPBE": null}, "spread_in_decades": 0.1}]}]}, "states": {"about": "All of these are r²SCAN+rVV10's, unless a key names another method. An atom's number is its place in the cell, and a bonded neighbour is any atom within about 1.3 times the sum of the covalent radii, which at a saddle can be a mere contact. Energies count from the surface before the step, with any arriving gas far away. An imaginary wavenumber is from DFT's curvature along a direction that the optimiser's model gave, so its size is a lower limit. Stiff vibrations are the harmonic ones above 1300 cm⁻¹, of the atoms around the reacting bonds alone. Where a molecule has no bound empty level, its LUMO is a state of its box. A d band's centre is taken from 10 eV below the Fermi level to 5 eV above. The dipole is the whole cell's, and is positive where its positive end is on top.", "in_order": [{"state": "the surface before the step", "is": "a minimum", "lengths_Å": {"Ti120–N141": 1.98}, "bonded_neighbours_Å": {"Ti120": "N141 1.98, N97 1.99, N132 2.00, C122 2.42, C123 2.45, C121 2.50, C124 2.50, C125 2.53", "N141": "C140 1.45, C142 1.46, Ti120 1.98"}, "bader_charges_e": {"Ti120": 2.01, "N141": -1.16}, "work_function_eV": 2.76, "d_band_centres_from_the_fermi_level_eV": {"Ti120": 0.32}, "dipole_e_Å": 1.62}, {"state": "the arriving gas", "is": "a molecule of NH₃", "lengths_Å": {"N149–H150": 1.01}, "stiff_vibrations_per_cm": [1670, 1671, 3475, 3592, 3594], "bonded_neighbours_Å": {"N149": "H152 1.01, H150 1.01, H151 1.01", "H150": "N149 1.01"}, "bader_charges_e": {"N149": -1.05, "H150": 0.35}, "homo_lumo_gap_eV": {"r²SCAN+rVV10": 6.23}}, {"state": "the adsorbed complex", "is": "a minimum off the path, the lowest that was found with the gas whole, which may lie at another site", "energy_eV": -0.44, "lengths_Å": {"N149–H150": 1.02, "N149–H88": 2.21, "H151–C122": 2.33}, "bonded_neighbours_Å": {"H88": "N87 1.03", "C122": "H127 1.08, C123 1.39, C121 1.45", "N149": "H152 1.01, H150 1.02, H151 1.02", "H150": "N149 1.02", "H151": "N149 1.02"}, "bader_charges_e": {"H88": 0.43, "C122": -0.15, "N149": -1.09, "H150": 0.35, "H151": 0.39, "sum over the atoms from the gas": 0.0}, "work_function_eV": 2.96, "dipole_e_Å": 1.51, "other_bonds_since_the_reactants": "Ti120–C123 and Ti120–C124 parted"}, {"state": "the path's start", "is": "a minimum", "energy_eV": -0.14, "lengths_Å": {"H150–N141": 2.49, "Ti120–N149": 2.23, "N149–H150": 1.01, "Ti120–N141": 1.97}, "other_bonds_since_the_reactants": "Ti120–C123, Ti120–C124 and Ti120–C125 parted"}, {"state": "the saddle", "is": "a saddle", "energy_eV": 0.7, "lengths_Å": {"H150–N141": 1.3, "Ti120–N149": 2.18, "N149–H150": 1.25, "Ti120–N141": 2.25}, "angles_deg": {"N149–H150–N141": 148, "Ti120–N141–H150": 71, "H150–N149–Ti120": 74, "N141–Ti120–N149": 67}, "imaginary_wavenumber_per_cm": 1174, "bonded_neighbours_Å": {"Ti120": "N97 1.90, N132 2.01, N149 2.18, N141 2.25, C122 2.28", "N141": "H150 1.30, C140 1.45, C142 1.46, Ti120 2.25", "N149": "H151 1.01, H152 1.02, H150 1.25, Ti120 2.18", "H150": "N149 1.25, N141 1.30"}, "bader_charges_e": {"Ti120": 2.06, "N141": -1.21, "N149": -1.3, "H150": 0.5}, "work_function_eV": 3.51, "dipole_e_Å": 1.23, "other_bonds_since_the_reactants": "Ti120–C123, Ti120–C124 and Ti120–C125 parted"}, {"state": "the path's end", "is": "a minimum", "energy_eV": -0.31, "lengths_Å": {"H150–N141": 1.02, "Ti120–N149": 1.92, "N149–H150": 2.71, "Ti120–N141": 4.53}, "bonded_neighbours_Å": {"Ti120": "N97 1.88, N149 1.92, N132 1.94, C122 2.22", "N141": "H150 1.02, C140 1.45, C142 1.46", "N149": "H151 1.02, H152 1.02, Ti120 1.92", "H150": "N141 1.02"}, "bader_charges_e": {"Ti120": 2.05, "N141": -1.05, "N149": -1.25, "H150": 0.35}, "work_function_eV": 3.24, "dipole_e_Å": 1.37, "other_bonds_since_the_reactants": "Ti120–C123, Ti120–C124 and Ti120–C125 parted"}, {"state": "the surface after the step", "is": "a minimum", "lengths_Å": {"Ti120–N149": 1.9}, "stiff_vibrations_per_cm": [1503, 3461, 3564], "bonded_neighbours_Å": {"Ti120": "N97 1.88, N149 1.90, N132 1.94, C122 2.23", "N149": "H151 1.01, H152 1.02, Ti120 1.90"}, "bader_charges_e": {"Ti120": 2.05, "N149": -1.25}, "work_function_eV": 3.39, "dipole_e_Å": 1.29, "other_bonds_since_the_reactants": "Ti120–C123, Ti120–C124 and Ti120–C125 parted"}, {"state": "the leaving gas", "is": "a molecule of C₂H₇N", "lengths_Å": {"H150–N141": 1.01}, "bonded_neighbours_Å": {"N141": "H150 1.01, C140 1.45, C142 1.45", "H150": "N141 1.01"}, "bader_charges_e": {"N141": -1.03, "H150": 0.34}, "homo_lumo_gap_eV": {"r²SCAN+rVV10": 5.15}}]}, "structures": {"about": "Positions in Å of the reacting groups and the atoms that hold them, with the vacuum along +z. The slab is periodic in its plane, so two bonded atoms may be printed a cell apart. The minima and saddles are r²SCAN+rVV10's.", "the path's start": "Ti120 2.84 7.58 17.48; C140 4.40 10.22 18.06; N141 4.08 8.84 18.33; C142 4.15 8.66 19.78; H143 4.38 10.43 17.00; H144 5.39 10.48 18.45; H145 3.70 10.92 18.57; H146 5.14 8.93 20.16; H147 3.41 9.30 20.30; H148 3.95 7.63 20.06; N149 1.44 9.25 17.94; H150 1.88 9.99 18.49; H151 1.12 9.65 17.06; H152 0.63 8.92 18.47", "the saddle": "Ti120 2.74 7.71 17.42; C140 4.70 10.35 18.20; N141 3.85 9.26 18.63; C142 4.08 8.97 20.04; H143 4.45 10.64 17.18; H144 5.77 10.07 18.20; H145 4.60 11.22 18.86; H146 5.15 8.79 20.24; H147 3.78 9.82 20.66; H148 3.52 8.10 20.35; N149 1.48 9.39 18.00; H150 2.62 9.64 18.46; H151 1.06 9.99 17.29; H152 0.78 9.16 18.69", "the path's end": "Ti120 2.68 7.47 17.34; C140 6.64 11.62 18.67; N141 5.68 10.53 18.78; C142 5.42 10.20 20.17; H143 6.76 11.90 17.62; H144 7.62 11.28 19.03; H145 6.37 12.52 19.25; H146 6.32 9.78 20.62; H147 5.12 11.07 20.78; H148 4.63 9.45 20.23; N149 2.59 9.23 18.08; H150 4.80 10.77 18.33; H151 1.87 9.86 17.76; H152 2.50 9.18 19.10"}, "notes_on_the_results": {"doubts": ["The path starts where Ti120–C123, Ti120–C124 and Ti120–C125 parted already. No path up to there was converged, so a higher saddle may come first."]}, "run_times": ["search for the lowest product with the learned potential PET-MAD and D3(BJ), 2 runs (152 to 158 atoms): 842 to 1,435 s each on 16 vCPUs (AMD EPYC).", "first guesses at the step's saddles with the learned potential PET-MAD and D3(BJ), 2 runs (152 to 158 atoms): 637 to 950 s each on 16 vCPUs (AMD EPYC).", "relaxations with a learned potential, and not DFT, 3 runs (142 to 152 atoms): 24 to 64 s each on one shared H100.", "checks of the proposed structures with the learned potential PET-MAD and D3(BJ), 3 runs (152 to 158 atoms): 137 to 385 s each on 8 vCPUs (AMD EPYC, Intel Xeon).", "r²SCAN+rVV10 relaxation in our DFT code, with the learned potential PET-MAD choosing the steps, 16 runs (120 to 152 atoms): 115 to 819 s each on 16 vCPUs (AMD EPYC, Intel Xeon).", "r²SCAN+rVV10 single point in our DFT code, with a search for lower electronic states, 19 runs (120 to 152 atoms): 626 to 1,568 s each on 16 vCPUs (AMD EPYC, Intel Xeon, Intel Xeon 6975P-C).", "r²SCAN+rVV10 relaxation of a molecule in our DFT code, with the learned potential PET-MAD choosing the steps (38 atoms): 143 s on 16 vCPUs (Intel Xeon).", "r²SCAN+rVV10 single point of a molecule in our DFT code, with a search for lower electronic states (38 atoms): 115 s on 16 vCPUs (Intel Xeon).", "search for the step's paths with the learned potential PET-MAD and D3(BJ) (152 atoms): 13,704 s on 16 vCPUs (AMD EPYC).", "searches for saddles and their ends with a learned potential, and not DFT, 3 runs (152 atoms): 21 to 881 s each on one shared H100.", "turning groups about their bonds, with no energies: 6 s on 4 vCPUs (AMD EPYC).", "r²SCAN+rVV10 relaxation of a molecule in our DFT code, with the learned potential PET-MAD choosing the steps, 3 runs (4 to 10 atoms): 14 to 28 s each on 8 vCPUs (AMD EPYC, Intel Xeon).", "r²SCAN+rVV10 single point of a molecule in our DFT code, with a search for lower electronic states, 3 runs (4 to 10 atoms): 18 to 34 s each on 8 vCPUs (AMD EPYC, Intel Xeon).", "r²SCAN+rVV10 search for saddles and their ends in our DFT code, with the learned potential PET-MAD choosing the steps (152 atoms): 3,207 s on 16 vCPUs (AMD EPYC).", "rev-vdW-DF2 single point in our DFT code, with a search for lower electronic states, 2 runs (142 to 148 atoms): 390 to 506 s each on 16 vCPUs (AMD EPYC).", "RPBE single point in our DFT code, with a search for lower electronic states, 2 runs (142 to 148 atoms): 491 to 844 s each on 16 vCPUs (Intel Xeon, Intel Xeon 6975P-C).", "rev-vdW-DF2 single point of a molecule in our DFT code, with a search for lower electronic states, 2 runs (4 to 10 atoms): 10 to 17 s each on 8 vCPUs (AMD EPYC, AMD EPYC 9755).", "RPBE single point of a molecule in our DFT code, with a search for lower electronic states, 2 runs (4 to 10 atoms): 6 to 10 s each on 8 vCPUs (AMD EPYC, AMD EPYC 9755).", "rev-vdW-DF2 single points on 4 structures in our DFT code, with a search for lower electronic states (152 atoms): 5,278 s on 16 vCPUs (Intel Xeon).", "RPBE single points on 4 structures in our DFT code, with a search for lower electronic states (152 atoms): 1,734 s on 16 vCPUs (Intel Xeon).", "r²SCAN+rVV10 force constants by finite differences in our DFT code, 5 runs (142 to 152 atoms): 694 to 7,350 s each on 16 vCPUs (AMD EPYC, Intel Xeon).", "r²SCAN+rVV10 force constants by finite differences in our DFT code, 2 runs (4 to 10 atoms): 44 to 248 s each on 8 vCPUs (AMD EPYC, AMD EPYC 9755)."]}